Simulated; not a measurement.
{"formula": "MgCoCrS4", "space_group": "Imma", "property": "dielectric response", "method": {"name": "r²SCAN finite displacements for the vibrations and the Born charges, by forces and Berry phases, and HSE06 perturbation theory for the electronic permittivity, at 0 K, in its magnetic order", "program": "dft", "known_error": "In our tests of this method on magnetic insulators in which HSE06 gave a value, most of them with a U, the electronic permittivity was typically 5% from the measured one (12 crystals, whose mean errors reached 10%), and the static one typically 7% (15, many measured at room temperature, whose mean errors reached 21%)."}, "notes": ["Perturbation theory here doesn't take r²SCAN with spin, so the electronic permittivity is HSE06's, on the same structure.", "The indices and the reflectance, at normal incidence, hold well below the gap and above the vibrations, and the polarisability is by Clausius and Mossotti's relation. A single permittivity is a mean over directions, and the single index and the reflectance follow from the mean electronic permittivity. The principal indices are listed lowest first, and the birefringence is their spread.", "Tensors have x along a and y in the plane of a and b, and a Born tensor is that of the atom at its site's listed position, with a row for each direction of the field. An element's sites are numbered in the structure's order.", "The listed frequencies are harmonic, at Γ and transverse, with each degenerate set given once. Stability away from Γ wasn't calculated.", "The remaining notes are on the crystal's structure and ground state.", "r²SCAN can choose the wrong magnetic order, or give one to a crystal that really has none."], "caution": "Some of these results are doubtful; see the notes after them.", "structure": {"cell": {"a": 7.029, "b": 7.069, "c": 9.991}, "sites": [["Mg", "4e", 0, 0.25, 0.6246], ["Co", "4c", 0.25, 0.25, 0.25], ["Cr", "4a", 0, 0, 0], ["S", "8h", 0, 0.0373, 0.2403], ["S", "8i", 0.2283, 0.25, 0.0202]], "relaxed_in": "r²SCAN", "starting_structure": "a calculated one from the Materials Project"}, "values": {"static_permittivity": 9.65, "electronic_permittivity": 7.42, "ionic_permittivity": 2.22, "refractive_index": 2.72, "principal_refractive_indices": [2.652, 2.715, 2.803], "birefringence": 0.151, "reflectance_below_the_gap": 0.214, "electronic_polarisability_Å3_per_formula_unit": 20.2, "static_permittivity_tensor": [[9.78, 0, 0], [0, 9.64, 0], [0, 0, 9.51]], "electronic_permittivity_tensor": [[7.86, 0, 0], [0, 7.04, 0], [0, 0, 7.37]], "born_charges_e": [{"site": "Mg", "mean": 2.09, "tensor": [[1.88, 0, 0], [0, 2.3, 0], [0, 0, 2.1]]}, {"site": "Co", "mean": 0.87, "tensor": [[1.6, 0, 0.74], [0, 0.15, 0], [0.78, 0, 0.84]]}, {"site": "Cr", "mean": 2.3, "tensor": [[1.58, 0, 0], [0, 3.1, 1.49], [0, 1.58, 2.21]]}, {"site": "S1", "mean": -1.2, "tensor": [[-1.32, 0, 0], [0, -1.22, -0.16], [0, -0.29, -1.04]]}, {"site": "S2", "mean": -1.43, "tensor": [[-1.21, 0, -0.22], [0, -1.56, 0], [-0.13, 0, -1.53]]}], "infrared_active_frequencies_cm-1": [136, 141, 155, 159, 171, 224, 285, 285, 299, 300, 314, 315, 317, 323, 323, 331, 371, 384, 402, 402], "permittivity_that_each_adds": [0.0, 0.0, 0.04, 0.22, 0.09, 0.04, 0.22, 0.03, 0.03, 0.01, 0.0, 0.01, 0.05, 0.28, 0.19, 0.46, 0.13, 0.15, 0.11, 0.18], "other_optical_frequencies_cm-1": [139, 178, 187, 189, 219, 235, 241, 245, 258, 264, 299, 301, 306, 307, 324, 384, 386, 405, 408], "highest_polar_longitudinal_frequency_cm-1": 418}, "ground_state": {"method": "r²SCAN", "program": "dft", "energy_above_hull_meV_per_atom": 62, "magnetic_order": "antiferromagnetic"}, "notes_on_the_results": {"notes": ["Of the 2.22 that the ions add to the mean permittivity, 0.46 comes from the vibration at 331 cm⁻¹ (kinetic energy 51% S and 43% Cr), 0.28 from that at 323 cm⁻¹ (56% S and 31% Cr) and 0.22 from that at 159 cm⁻¹ (39% S, 28% Co and 24% Mg). The polar vibrations' mean frequency, weighted by what each adds and taken over inverse squares, is 274 cm⁻¹.", "The lowest optical vibration's kinetic energy is 45% S, 40% Cr and 14% Co, and the highest one's 76% S and 24% Mg.", "Where the gap without exact exchange is narrow or closed, as it is here, HSE06's electronic permittivity can be far off.", "The structure's symmetry forbids piezoelectricity.", "For comparison, the crystal was relaxed again and calculated wholly in PBEsol, with a U of 3.32 eV on Co and 2.8 eV on Cr. Its volume there is 1.5% smaller. Its gap on the k-mesh is then 0.99 eV. That gives a mean electronic permittivity of 9.56 and a static one of 11.6, with the lowest vibration at 127 cm⁻¹. That relaxation, and any run in PBEsol with phonons or Berry phases, count in this record's times, but not in its values.", "The remaining notes are on the crystal's structure and ground state.", "Without a U, the gap in r²SCAN of a compound with moments on an open d shell can be several times too narrow."]}, "run_times": {"this_property": ["r²SCAN finite-difference Γ-point phonons with their ground state (28 atoms, 72 k-points, spin-polarised): 24 min on 16 vCPUs (Intel Xeon).", "r²SCAN single point with Berry-phase polarisation, 16 runs (28 atoms, 144 k-points, spin-polarised): 1.7 to 4.6 min each on 16 vCPUs (Intel Xeon), summing to 47 min.", "HSE06 single point (28 atoms, 3×3×3 k-mesh, spin-polarised): 2.6 min on 16 vCPUs (Intel Xeon).", "HSE06 DFPT permittivity and Born charges with their ground state (28 atoms, 3×3×3 k-mesh, further k-points of its own for the field's response, spin-polarised): 30 min on 32 vCPUs (Intel Xeon).", "PBEsol+U single point (28 atoms, 24 k-points, spin-polarised): 40 s on 4 vCPUs (Intel Xeon).", "PBEsol+U single point (28 atoms, 90 k-points, spin-polarised): 29 s on 16 vCPUs (Intel Xeon).", "PBEsol+U relaxation (28 atoms, 36 k-points, spin-polarised, 6 steps): 25 s on 16 vCPUs (Intel Xeon).", "PBEsol+U single point with band energies, 3 runs (28 atoms, 90 k-points, spin-polarised): from 25 s (bands at 7 k-points) to 1.8 min (bands at 73 k-points) on 16 vCPUs (Intel Xeon), summing to 3.2 min.", "PBEsol+U DFPT Γ-point phonons, permittivity and Born charges with their ground state (28 atoms, 72 k-points, further k-points of its own for the field's response, spin-polarised): 11 min on 16 vCPUs (Intel Xeon).", "Together these used 40 vCPU-hours."]}}